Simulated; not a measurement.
{"formula": "Cs4KZn3F12", "space_group": "Im-3m", "property": "magnetic ordering temperature, exchange couplings and magnons", "method": {"name": "r²SCAN linear response, with a classical Monte Carlo", "program": "The DFT code and UppASD 6.0.2", "known_error": "Our tests had too few crystals with such spins to give its error, but a weak ferromagnet's temperature can be over ten times too high."}, "notes": ["These values belong to the calculated collinear order, which may well not be the real one, and another order would have others.", "The spins are turned slightly, with all the electrons free to relax, and the energy is mapped on E = −Σ J e·e over pairs of unit vectors, so a positive J favours parallel spins.", "The response is on a k-mesh of 343 points, with 212 empty bands and a smearing of 0.1 eV.", "The Curie–Weiss temperature is much rougher than an ordering temperature, and can have the wrong sign where couplings compete.", "An element's sites are numbered as they come in the structure.", "The remaining notes are on the crystal's structure and ground state.", "Without a U, r²SCAN can turn an insulating oxide or halide with moments into a metal.", "r²SCAN can give a metal moments that are too large, or that the real one lacks, and can choose the wrong order."], "caution": "Some of these results are doubtful; see the notes after them.", "values": {"curie_temperature_K": null}, "structure": {"cell": {"a": 8.727}, "sites": [["Cs", "8c", 0.25, 0.25, 0.25], ["K", "2a", 0, 0, 0], ["Zn", "6b", 0, 0.5, 0.5], ["F", "12d", 0.25, 0, 0.5], ["F", "12e", 0.2875, 0, 0]], "relaxed_in": "r²SCAN", "starting_structure": "a calculated one from the Alexandria database"}, "ground_state": {"method": "r²SCAN", "program": "dft", "energy_above_hull_meV_per_atom": 12, "magnetic_order": "ferromagnetic", "kind_of_order_is_decided_in_this_method": false}, "notes_on_the_results": {"notes": ["None of the figures below is given as a value, since its spins lie on molecules or small clusters, whose atoms turn together, and the model takes each atom for a spin of its own.", "An oxide or a halide without a gap is often a false metal, whose couplings can be far from the real crystal's.", "In this calculation it is a metal. Its spins are Zn 0.25 and F2 0.04 μB, with what they induce around them.", "The chief couplings in meV, each with the first atom's number of such neighbours: Zn–F2 +14.7 (2 at 1.85 Å), +0.8 (8 at 4.74 Å), −0.11 (8 at 5.03 Å); F2–F2 −0.01 (4 at 3.55 Å), +1.5 (1 at 3.71 Å); Zn–Zn +5.5 (4 at 4.36 Å), −0.8 (8 at 6.17 Å).", "All of one atom's couplings add up to: Zn +53.8, F2 +19.8 meV. The model fades them out between 7 and 14 Å, and each sum is of the faded ones, though the chief couplings are given whole.", "In the model this order is stable against every small turn, so no spiral, canting or other order lies lower.", "In a classical Monte Carlo (UppASD) it orders at 64 K, against 142 K in mean field. Moments this small change their size as they turn, which the model leaves out, so the temperatures may be wrong by a factor of two or more. The Curie–Weiss temperature is +113 K.", "Magnons, by UppASD's linear spin-wave theory without anisotropy: their band is 1120 meV wide, and the stiffness D of ħω = Dq² is 647 meV Å². That is an exchange stiffness A of 0.78 pJ/m. The higher magnons would be broadened by the electrons' spin flips. The model holds these small moments at a fixed size, so its magnons may be far off.", "The remaining notes are on the crystal's structure and ground state.", "The ground state's Fermi level lies about 0.1 eV below a gap of about 5.9 eV, with 1 hole between them for every 20 atoms. A functional without exact exchange, or a high symmetry, can spread out a carrier that the real crystal traps."]}, "run_times": {"this_property": ["r²SCAN single point (20 atoms, 4×4×4 k-mesh, spin-polarised, light settings): 19 s on 4 vCPUs (Intel Xeon).", "r²SCAN single point with exchange couplings (20 atoms, 7×7×7 k-mesh, spin-polarised): 41 min on 16 vCPUs (Intel Xeon).", "UppASD, classical Heisenberg Monte Carlo temperature scan with the model's ground state and spin waves (9 spins and 1,335 couplings per cell, supercells of some thousands of spins): 29 s on 16 vCPUs (AMD EPYC).", "Together these used 11 vCPU-hours."]}}